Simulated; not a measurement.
{"formula": "Ru2B3", "space_group": "P6_3/mmc", "property": "lattice thermal conductivity", "of": {"temperature_K": 300}, "method": {"name": "the phonons' Boltzmann equation with three-phonon, four-phonon and isotope scattering but none by electrons, and wave-like tunnelling between branches, on forces from r²SCAN", "program": "The DFT code, phono3py 4.13 and FourPhonon 1.3, with our own scripts for the force constants", "known_error": "In our test on six metals, against the lattice's part in published calculations that have the electrons' scattering, three came within 15% and three were about 2 to 4 times too high, and four carbides and nitrides that we checked for their high values were 4 to 9 times too high."}, "notes": ["The conductivity is a mean over directions, for the perfect lattice as it is at 0 K, whether or not that survives to this temperature.", "The force constants were fitted to the forces in 68 randomly displaced supercells, without the long-range forces of Born charges, which need a gap.", "In r²SCAN the crystal has no gap, or one of under 0.1 eV. Heat that electrons carry, which is most of a good metal's, is left out, and so is their scattering of phonons. In our test, InAs, InSb and black phosphorus, whose calculated gaps are under 0.1 eV, came within 13% of their measured conductivities. Cu, TiC and θ-TaN came within 15% of the lattice's part in published calculations that have that scattering, but W was 4 times as high. Al was about 2 to 3.5 times as high as published even without it.", "The strongest bonds set the cubic forces' share, which says little of a loosely held atom.", "The carriers' medians are weighted by the heat that each mode carries, and that of the free path needn't be the product of the other two. These medians follow whichever modes still carry the heat, so more scattering can raise them.", "Branches are counted from the lowest at each wavevector.", "The phonons' mesh has 867 wavevectors, and a listed mode's share of the heat is that of all its equivalent wavevectors together. The modes nearest Γ also stand for the longer waves that the mesh misses, so their shares, and those of the lowest frequencies, depend on the mesh.", "The grains' walls are taken to scatter every phonon.", "The heat capacity and the diffusivity too are the vibrations' alone.", "The supercells' electrons are smeared by 0.2 eV, which weakens any anomaly that comes from the Fermi surface.", "Wavevectors q are in the reciprocal axes of the conventional cell."], "values": {"conductivity_W_per_m_K": 85, "conductivity_by_axis_W_per_m_K": {"a": 85, "b": 85, "c": 86}, "isotopically_pure_conductivity_W_per_m_K": 120, "conductivity_in_100_nm_grains_W_per_m_K": 38, "lattice_thermal_diffusivity_mm2_per_s": 29, "isochoric_heat_capacity_MJ_per_m3_K": 2.98, "heat_carriers": {"median_free_path_nm": 120, "median_speed_km_per_s": 4.0, "median_lifetime_ps": 32, "percent_of_heat_capacity_that_carries_half_the_heat": 3.7}, "frequency_below_which_heat_is_carried_cm-1": {"50%": 156, "90%": 231}, "percent_of_heat_by_frequency_cm-1": {"0 to 100": 21, "100 to 150": 25, "150 to 200": 34, "200 to 250": 14, "250 to 300": 5, "over 300": 1}, "percent_of_heat_by_branch": {"1": 17, "2": 16, "3": 14, "4": 9, "5": 17, "6": 6, "7 to 30": 21}, "modes_that_carry_the_most_heat": [{"branch": 5, "at": "q = (1/17, 0, 1/3)", "equivalent_wavevectors": 12, "frequency_cm-1": 101, "speed_km_per_s": 8.5, "lifetime_ps": 49, "percent_of_heat": 4.2}, {"branch": 3, "at": "q = (1/17, 0, 0)", "equivalent_wavevectors": 6, "frequency_cm-1": 59, "speed_km_per_s": 7.4, "lifetime_ps": 110, "percent_of_heat": 3.4}, {"branch": 5, "at": "q = (1/17, 1/17, 1/3)", "equivalent_wavevectors": 12, "frequency_cm-1": 126, "speed_km_per_s": 7.4, "lifetime_ps": 51, "percent_of_heat": 2.5}, {"branch": 5, "at": "q = (2/17, 1/17, 1/3)", "equivalent_wavevectors": 24, "frequency_cm-1": 162, "speed_km_per_s": 6.2, "lifetime_ps": 37, "percent_of_heat": 2.3}, {"branch": 5, "at": "q = (0, 0, 1/3)", "equivalent_wavevectors": 2, "frequency_cm-1": 86, "speed_km_per_s": 9.5, "lifetime_ps": 84, "percent_of_heat": 2.0}, {"branch": 2, "at": "q = (1/17, 0, 1/3)", "equivalent_wavevectors": 12, "frequency_cm-1": 59, "speed_km_per_s": 4.9, "lifetime_ps": 66, "percent_of_heat": 1.9}, {"branch": 5, "at": "q = (2/17, 0, 1/3)", "equivalent_wavevectors": 12, "frequency_cm-1": 137, "speed_km_per_s": 7.1, "lifetime_ps": 45, "percent_of_heat": 1.9}, {"branch": 8, "at": "q = (1/17, 0, 1/3)", "equivalent_wavevectors": 12, "frequency_cm-1": 171, "speed_km_per_s": 6.9, "lifetime_ps": 50, "percent_of_heat": 1.9}], "heat_capacity_weighted_anharmonic_linewidth_percent_of_frequency": 0.21, "cubic_forces_at_classical_thermal_displacements_percent_of_harmonic": 13, "four_phonon_percent_of_heat_carrying_phonons_scattering": 2, "tunnelling_percent_of_conductivity": 0}, "structure": {"cell": {"a": 2.907, "c": 12.769}, "sites": [["Ru", "4f", "1/3", "2/3", 0.64], ["B", "2c", "1/3", "2/3", 0.25], ["B", "4f", "1/3", "2/3", 0.0307]], "relaxed_in": "r²SCAN", "starting_structure": "a measured one from the Crystallography Open Database"}, "ground_state": {"method": "r²SCAN", "program": "dft", "energy_above_hull_meV_per_atom": 0, "magnetic_order": "none"}, "notes_on_the_results": {"notes": ["The conductivity would be 2% higher without four-phonon scattering, and 4% lower in the relaxation-time approximation.", "Our own correction for the longest sound waves, which phono3py's mesh samples poorly, gives 7% of the conductivity.", "A separate calculation of its harmonic spectrum, by frozen waves, found no imaginary mode at its own wavevectors."]}, "run_times": {"this_property": ["Drawing of randomly displaced supercells: 1 s on 4 vCPUs (AMD EPYC).", "r²SCAN single point, 72 runs: from 6 s (30 atoms, 50 k-points) to 1.9 min (50 atoms, 105 k-points) on 16 vCPUs, summing to 28 min.", "phono3py and FourPhonon, phonon Boltzmann transport with three-phonon scattering and randomly sampled four-phonon processes, after a fit of force constants to given forces (10 atoms, 867 three-phonon q-points): 2.9 min on 16 vCPUs (Intel Xeon).", "Together these used 8.4 vCPU-hours."]}}